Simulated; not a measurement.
{"formula": "KPb2YBr8", "space_group": "P2/m", "property": "band gap", "method": {"name": "HSE06, without phonons or spin–orbit coupling, but for the values that name the coupling", "program": "dft", "known_error": "In our tests on ten halides of Tl or Pb, HSE06 without spin–orbit coupling missed the measured gap by 0.3 eV on average, either way."}, "notes": ["The change that spin–orbit coupling makes to the gap is from HSE06 made self-consistent with it.", "If this is a halide perovskite, its gap with the coupling is far too narrow: in our tests by 0.5 eV with germanium, and in static cubic cells by 1.1 to 2.1 with tin and 1.5 with lead.", "Coordinates of k are in the reciprocal axes of the conventional cell."], "values": {"band_gap_eV": 3.9, "gap_type": "direct", "valence_top_at": "zone-boundary point k = (0.5, 0, 0)", "conduction_bottom_at": "zone-boundary point k = (0.5, 0, 0)", "least_direct_gap_eV": 3.9, "band_gap_with_spin_orbit_eV": 3.25, "least_direct_gap_with_spin_orbit_eV": 3.25}, "structure": {"cell": {"a": 6.714, "b": 9.012, "c": 7.093, "beta": 90.69}, "sites": [["K", "1a", 0, 0, 0], ["Pb", "2l", 0.5, 0.2494, 0.5], ["Y", "1b", 0, 0.5, 0], ["Br", "2m", 0.2559, 0, 0.6295], ["Br", "2n", 0.2265, 0.5, 0.6674], ["Br", "4o", 0.2498, 0.2791, 0.1439]], "relaxed_in": "r²SCAN+rVV10", "starting_structure": "a calculated one from the Alexandria database"}, "ground_state": {"method": "r²SCAN+rVV10", "program": "dft", "energy_above_hull_meV_per_atom": 54, "band_gap_eV": 3.41, "band_gap_with_spin_orbit_eV": 2.78, "magnetic_order": "none"}, "run_times": {"this_property": ["HSE06 single point with band energies (12 atoms, 12 k-points, bands at 7 k-points): 22 s on 16 vCPUs (Intel Xeon).", "HSE06 single point (12 atoms, 8 k-points): 13 s on 16 vCPUs (Intel Xeon).", "HSE06+SOC single point (12 atoms, 8 k-points): 27 s on 16 vCPUs (Intel Xeon).", "Together these used 17 vCPU-minutes."]}}